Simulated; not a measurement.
{"formula": "C10H14MgN4O8", "space_group": "P-1", "property": "band gap under pressure", "method": {"name": "r²SCAN+rVV10, from cells of slightly less and more volume with the shape and atoms relaxed, at 0 K", "program": "dft", "known_error": "In our tests of r²SCAN on nine mostly stiff crystals without moments, the gap's dE/d ln V was on average 1.0 eV from the measured one and its dE/dP 7 meV per GPa, though a soft crystal's error per GPa can be many times that."}, "notes": ["Its molecules, chains or layers are only weakly bound to one another, so the modulus, and any slope per GPa, is rough.", "The remaining notes are on the crystal's structure and ground state.", "In a crystal of molecules, the gap in r²SCAN+rVV10 was typically 35 to 45% narrower than by G₀W₀ in our tests."], "caution": "Some of these results are doubtful; see the notes after them.", "structure": {"cell": {"a": 5.192, "b": 7.121, "c": 9.524, "alpha": 80.86, "beta": 90.61, "gamma": 73.73}, "sites": [["Mg", "1a", 0, 0, 0], ["C", "2i", 0.1103, 0.1699, 0.7231], ["C", "2i", 0.1605, 0.6906, 0.2543], ["C", "2i", 0.2868, 0.5185, 0.3494], ["C", "2i", 0.3601, 0.5237, 0.809], ["C", "2i", 0.4662, 0.5934, 0.6843], ["O", "2i", 0.1726, 0.1898, 0.086], ["O", "2i", 0.2091, 0.0265, 0.8216], ["O", "2i", 0.2172, 0.2102, 0.609], ["O", "2i", 0.2616, 0.0314, 0.3656], ["N", "2i", 0.2711, 0.7462, 0.135], ["N", "2i", 0.4893, 0.3576, 0.8963], ["H", "2i", 0.1668, 0.603, 0.843], ["H", "2i", 0.1929, 0.4743, 0.4451], ["H", "2i", 0.2334, 0.143, 0.1871], ["H", "2i", 0.2296, 0.0982, 0.448], ["H", "2i", 0.3114, 0.2381, 0.0348], ["H", "2i", 0.3554, 0.731, 0.6173], ["H", "2i", 0.4498, 0.9492, 0.3771]], "relaxed_in": "r²SCAN+rVV10", "starting_structure": "a measured one from the Crystallography Open Database"}, "values": {"gap_slope_with_pressure_meV_per_GPa": -53.6, "gap_slope_with_log_volume_eV": 0.92, "least_direct_gap_slope_with_log_volume_eV": 0.65, "hydrostatic_bulk_modulus_GPa": 17.2}, "ground_state": {"method": "r²SCAN+rVV10", "program": "dft", "energy_above_hull_meV_per_atom": 213, "band_gap_eV": 3.48, "magnetic_order": "none"}, "notes_on_the_results": {"notes": ["With 2% less and more volume (steps of 0.02 in ln V), and the shape and atoms relaxed, the pressure changes by +0.37 and −0.32 GPa, which is a bulk modulus of 17.2 GPa. Each 1% of volume changes a by 0.40%, b by 0.66% and c by 0.01%, and the angles too.", "The r²SCAN+rVV10 gap changes by −19 meV when squeezed and by +18 meV when stretched, so dE/d ln V is 0.92 eV and dE/dP is −53.6 meV per GPa.", "The least direct gap changes by −13 meV when squeezed and by +13 meV when stretched, so its dE/d ln V is 0.65 eV and its dE/dP is −37.5 meV per GPa.", "A slope of under 1 eV in the volume is within the method's error, so even its sign is unsure.", "The remaining notes are on the crystal's structure and ground state.", "Its volume ends 7% smaller than in the measured structure from which it began. The calculation leaves out thermal and zero-point expansion."]}, "run_times": {"this_property": ["r²SCAN+rVV10 relaxation in a fixed cell, 11 runs (37 atoms, 120 k-points): from 19 s (3 steps) to 86 s (5 steps) on 16 vCPUs, summing to 8.7 min.", "r²SCAN+rVV10 single point with band energies, 3 runs (37 atoms, 36 k-points): from 18 s (bands at 38 k-points) to 21 s (bands at 84 k-points) on 16 vCPUs (Intel Xeon), summing to 58 s.", "Together these used 2.6 vCPU-hours."]}}